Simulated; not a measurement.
{"material": "amorphous Si₅₀B₄₀P₁₀ oxide", "nominal_atomic_percent": {"B": 14.04, "O": 64.91, "P": 3.51, "Si": 17.54}, "how_its_cells_were_made": "The learned potential PET-MAD-S 1.6 cooled 6 melts of about 101 atoms (starting temperature 4000 to 4500 K) at 110 to 120 K/ps, with its pressure corrected to DFT's, to 45% of their starting temperature, and then to 300 K in a few ps. VASP, in r²SCAN+rVV10 without spin, then relaxed each glass's atoms and volume at 0 K. Springs kept the hot anions from pairing. So fast a quench leaves more disorder than a real glass has, and the composition may really crystallise or unmix.", "caution": "Some of these results are doubtful; see the notes after them.", "cell": "Number 4 of 6. One cell's values scatter about the glass's.", "atoms_in_the_cell": {"B": 13, "O": 63, "P": 3, "Si": 18}, "structure": {"method": "A learned potential's quench, last relaxed in r²SCAN+rVV10 by our DFT code.", "cubic_cell_side_angstrom": 11.264, "positions_angstrom": {"B": [[8.18, 10.29, 6.82], [8.28, 8.04, 10.84], [6.36, 5.4, 6.7], [10.51, 6.25, 8.39], [10.96, 7.99, 6.75], [3.42, 8.51, 2.82], [2.87, 2.1, 3.28], [10.01, 9.68, 2.64], [8.29, 11.2, 9.13], [3.82, 8.89, 6.51], [4.5, 1.48, 5.05], [9.43, 2.58, 5.23], [7.31, 2.29, 9.06]], "O": [[4.13, 9.88, 7.52], [0.13, 10.59, 10.61], [4.76, 8.89, 5.46], [11.03, 5.88, 3.57], [2.45, 9.22, 5.89], [0.5, 10.66, 5.44], [7.13, 8.52, 4.37], [6.77, 9.71, 1.62], [10.15, 8.38, 3.05], [6.89, 10.26, 6.37], [9.64, 5.43, 9.01], [4.52, 10.92, 1.76], [3.62, 2.76, 10.31], [5.56, 6.86, 0.15], [2.03, 3.77, 8.35], [2.62, 11.11, 11.23], [8.34, 3.17, 9.03], [7.15, 8.62, 10.27], [6.86, 6.02, 3.44], [6.02, 2.71, 9.29], [10.03, 3.72, 4.77], [4.06, 2.06, 3.88], [7.56, 5.13, 7.42], [3.17, 6.14, 9.05], [6.75, 4.73, 1.23], [5.76, 1.75, 5.45], [5.13, 5.55, 7.65], [8.52, 10.27, 8.15], [5.12, 7.69, 8.97], [1.88, 11.08, 7.46], [6.03, 4.3, 5.84], [7.48, 0.97, 8.8], [10.05, 10.74, 3.5], [1.63, 1.61, 3.72], [8.86, 11.12, 10.36], [3.61, 7.53, 7.05], [0.39, 9.05, 7.37], [9.51, 8.57, 10.54], [6.5, 6.65, 6.0], [5.1, 0.62, 10.64], [8.15, 2.56, 5.69], [11.18, 7.83, 5.42], [4.02, 1.18, 8.33], [10.17, 1.43, 5.26], [8.17, 6.94, 0.39], [1.2, 1.74, 10.05], [6.86, 3.35, 3.54], [0.61, 6.15, 8.58], [9.21, 10.27, 5.93], [0.6, 1.13, 1.23], [10.13, 7.22, 7.5], [4.56, 9.31, 10.92], [4.73, 8.64, 2.68], [8.93, 6.74, 4.8], [2.63, 2.71, 2.04], [2.21, 8.39, 2.87], [0.01, 3.43, 2.46], [8.96, 4.61, 2.55], [3.7, 0.64, 5.77], [7.13, 5.31, 9.97], [1.62, 4.49, 10.56], [5.8, 10.6, 3.84], [9.82, 10.04, 1.35]], "P": [[5.59, 9.99, 2.42], [1.32, 9.98, 6.53], [4.3, 6.7, 8.13]], "Si": [[10.24, 11.12, 5.04], [1.06, 2.24, 2.3], [10.33, 7.22, 4.16], [5.6, 8.17, 10.46], [7.34, 6.94, 4.68], [6.9, 5.92, 0.16], [10.34, 4.42, 3.35], [4.73, 1.82, 9.63], [2.1, 3.06, 9.86], [6.7, 3.05, 5.14], [4.18, 10.81, 0.14], [6.15, 9.55, 5.11], [7.35, 4.66, 2.73], [1.13, 0.49, 11.09], [3.54, 0.09, 7.28], [8.15, 4.79, 8.84], [9.91, 10.07, 11.02], [1.8, 5.23, 9.1]]}}, "density": {"method": "The volume that VASP's r²SCAN+rVV10 gave after the learned potential's quench.", "known_error": "It was 4% from the measured density (root mean square) in 45 oxide glasses and dense films.", "g_per_cm3": 2.03}, "thermal_conductivity": {"method": "Calculated by the harmonic theory of Allen and Feldman, in r²SCAN+rVV10 without spin, by our plane-wave PAW DFT code. That relaxed the cell's atoms again at its volume, to 0.003 eV/Å, and found its force constants by perturbation theory, at 500 eV and Γ. They were interpolated to 4×4×4 wavevectors, with the long-ranged forces of the Born charges. A mode's diffusivity sums its couplings to the others by the heat flux, and we gave that sum's delta function a Gaussian's standard deviation of 1.7 meV, which is four spacings of the lower half of the modes. The modes have Bose–Einstein statistics, and the structure is frozen at every temperature. Anharmonicity, the long free paths of sound waves, any electrons' heat and a film's interfaces are left out.", "known_error": "It usually reads low, and it failed its check on films. For about 55 bulk oxide glasses at room temperature, it gave a median 0.8 of the measured value, and 0.65 to 1.1 for eight in ten. About a quarter of those were measured as diffusivities, which we multiplied by our own heat capacities. For 19 oxide and nitride films the median was 0.8 too, but that range was 0.5 to 1.6, and it predicted the changes between one laboratory's films no better than assuming none. In–Zn and In–Ga–Zn oxides read 0.45 to 0.75, and no oxide of Hf or Zr could be checked. Other temperatures are nearly unchecked, and the cold values can be much lower still, as Si₃N₄'s was at 100 K.", "at_300_k_w_per_m_k": 0.693, "along_x_y_and_z_at_300_k_w_per_m_k": [0.731, 0.721, 0.628], "by_temperature_w_per_m_k": {"100 K": 0.344, "150 K": 0.472, "200 K": 0.566, "250 K": 0.637, "300 K": 0.693, "400 K": 0.774, "500 K": 0.828, "600 K": 0.865}}, "dielectric_response": {"method": "Perturbation theory in r²SCAN+rVV10 by our DFT code, on a shifted 2×2×2 mesh, with the ions' part from the harmonic modes at Γ. One soft mode can dominate that part in a cell.", "known_error": "These weren't themselves checked against measurements. In 356 oxide cells both constants were a median 2% above those of a method in VASP, whose static constant erred by about 25% against measured oxides. That one was 1.6 to 1.8 times too high for five of nine films with much La or Zr, and only 0.4 to 0.6 of the four highest measured constants, those of Nb₂O₅, SrTa₂O₆, LaLuO₃ and a bismuth borate.", "electronic_dielectric_constant": 2.09, "static_dielectric_constant": 3.62, "mean_born_charges_e": {"B": 2.23, "O": -1.54, "P": 3.47, "Si": 3.19}}, "notes_on_the_results": {"caution": ["In this cell, as last relaxed in r²SCAN+rVV10 by our DFT code, boron has only two neighbours within 2 Å at 1 of 13 sites. The learned potential's fast quench often leaves such atoms, which a real glass needn't have. In r²SCAN+rVV10, cells with them typically have a harmonic mode at 1,800 to 2,100 cm⁻¹, which cells without them lack."]}, "run_times": ["r²SCAN+rVV10 relaxation, perturbation theory with a field and Allen–Feldman sums in our DFT code (97 atoms): 371 s on 16 vCPUs (AMD EPYC)."]}